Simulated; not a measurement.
{"formula": "Y2SnTe", "space_group": "R-3m", "property": "electric field gradients and quadrupole couplings", "method": {"name": "r²SCAN+rVV10", "program": "dft", "known_error": "In our tests on 74 crystals, 83 quadrupole couplings of various elements lay typically 10% from the measured ones, and within 25% four times in five, though small ones can be far off."}, "notes": ["Spin–orbit coupling is left out, which can move the gradients at and beside Sn and Te. In our tests it moved some heavy elements' by next to nothing, and Bi's in Bi₂Se₃ by over half."], "caution": "Some of these results are doubtful; see the notes after them.", "values": {"sites": null}, "structure": {"cell": {"a": 4.374, "c": 21.61}, "sites": [["Y", "6c", 0, 0, 0.2549], ["Sn", "3a", 0, 0, 0], ["Te", "3b", 0, 0, 0.5]], "relaxed_in": "r²SCAN+rVV10", "starting_structure": "a calculated one from the Alexandria database"}, "ground_state": {"method": "r²SCAN+rVV10", "program": "dft", "energy_above_hull_meV_per_atom": 12, "magnetic_order": "none"}, "notes_on_the_results": {"notes": ["The gradients are for atoms at rest. Vzz is the tensor's principal value of largest size, in 10²¹ V/m², and η its asymmetry. None is given as a value, since a gradient at Sn didn't settle.", "The gradient at Sn didn't settle, since its Vzz of about −0.10 changes by 0.04 on a coarser mesh of k-points.", "Vzz at other sites: Y +0.48, Te −3.23.", "At another element's site that isn't called unsure, a coarser mesh of k-points may change the gradient by up to a quarter, or by 0.04 × 10²¹ V/m² where it is small.", "The remaining notes are on the crystal's structure and ground state.", "The crystal lies 12 meV per atom above another structure of this formula, one from Alexandria in space group I4_1/amd."]}, "run_times": {"this_property": ["r²SCAN+rVV10 single point with electric field gradients, 2 runs (4 atoms): 10 s (4,000 k-points) and 15 s (8,788 k-points) on 16 vCPUs (AMD EPYC)."]}}